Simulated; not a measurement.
{"formula": "HgCo(SCN)4", "space_group": "I-4", "property": "orbital make-up of the electronic states", "method": {"name": "r²SCAN, with Löwdin's projections of the states", "program": "our DFT code", "known_error": "In our tests on 61 crystals, our DFT code and VASP agreed within 0.05 eV on a centre and 1 point on a share nine times in ten, but another choice of orbitals often changes a share by 10 to 60% of itself, and typically moves a centre by 0.1 eV, or by 0.3 for an early metal's d and 0.7 for a metal's p."}, "notes": ["Our DFT code projects the states on free atoms' orbitals, made orthogonal by Löwdin's method, and our own script averages over energy, so counts and shares are approximate.", "A shell's centre is the mean energy of the middle 80% of its filled states, over all its element's atoms, and its marks are the means around their 10% and 90% points. Its count includes its share of the bonds, so a formally empty shell has one too.", "What a shell has below the lowest energy that is counted, as in the 2s bands of N, O and F, is left out, so its count can be short.", "Energies are from the valence-band top, and states are counted down to −12 eV, or −17 for Hg 5d. A shell may have gaps between its marks, so its centre is a mean and needn't be a level. Weight in a distant band can pull a mark far out, and the centre too.", "The shares of the highest filled and the lowest empty state are means over any states that are degenerate with them. Those within 0.3 eV can differ, since a flatter band nearby can outweigh that state.", "The rest of the states lies in shells that aren't named, such as most elements' outer s, or in no orbital, as between the atoms. Most metals' empty p shells aren't projected on, so their neighbours' counts and shares take in part of that weight.", "These states are calculated without spin–orbit coupling, which would split Hg 5d.", "The remaining notes are on the crystal's structure and ground state.", "r²SCAN can choose the wrong magnetic order, or give one to a crystal that really has none."], "caution": "The crystal's structure or ground state is in some doubt; see the notes after the results.", "structure": {"cell": {"a": 11.1, "c": 4.589}, "sites": [["Hg", "2a", 0, 0, 0], ["Co", "2c", 0, 0.5, 0.25], ["C", "8g", 0.0742, 0.2777, 0.8883], ["N", "8g", 0.0451, 0.3632, 0.0183], ["S", "8g", 0.1179, 0.16, 0.7018]], "relaxed_in": "r²SCAN", "starting_structure": "a calculated one from the Materials Project"}, "values": {"filled_shells": {"Hg 5d": {"electrons_per_atom": 10.0, "centre_eV": -6.3, "lower_mark_eV": -7.2, "upper_mark_eV": -4.7}, "Co 3d": {"electrons_per_atom": 7.2, "centre_eV": -2.33, "lower_mark_eV": -6.3, "upper_mark_eV": -0.2}, "C 2p": {"electrons_per_atom": 2.1, "centre_eV": -4.57, "lower_mark_eV": -5.9, "upper_mark_eV": -3.1}, "N 2p": {"electrons_per_atom": 3.8, "centre_eV": -4.36, "lower_mark_eV": -7.4, "upper_mark_eV": -1.0}, "S 3p": {"electrons_per_atom": 4.3, "centre_eV": -2.77, "lower_mark_eV": -6.8, "upper_mark_eV": -0.7}}, "shares_within_0.3_eV_of_the_valence_band_top_percent": {"Co 3d": 57, "S 3p": 26, "N 2p": 9, "C 2p": 6, "Hg 5d": 1, "the rest": 2}, "shares_within_0.3_eV_of_the_conduction_band_bottom_percent": {"Co 3d": 63, "C 2p": 11, "S 3p": 7, "N 2p": 6, "the rest": 14}, "shares_of_the_highest_filled_state_percent": {"Co 3d": 49, "S 3p": 33, "N 2p": 12, "C 2p": 4, "Hg 5d": 1, "the rest": 1}, "shares_of_the_lowest_empty_state_percent": {"Co 3d": 49, "C 2p": 12, "N 2p": 8, "S 3p": 7, "the rest": 24}, "other_spins_edge_below_the_valence_band_top_eV": 0.45, "other_spins_edge_above_the_conduction_band_bottom_eV": 0.42, "top_and_bottom_have_opposite_spins": false}, "ground_state": {"method": "r²SCAN", "program": "our DFT code", "energy_above_hull_meV_per_atom": 293, "magnetic_order": "ferromagnetic", "kind_of_order_is_decided_in_this_method": false}, "notes_on_the_results": {"notes": ["The remaining notes are on the crystal's structure and ground state.", "The magnetic order is undecided, since the lowest states are too close to rank with confidence.", "The gap depends on the order: in r²SCAN and on the same k-points, another state, with opposed spins and no net moment, has a gap that is 0.13 eV wider.", "Without a U, the gap in r²SCAN of a compound with moments on an open d shell can be several times too narrow."]}, "run_times": {"this_property": ["Our DFT code, r²SCAN single point with density of states (14 atoms, 6×6×6 k-mesh, 13×13×13 k-mesh for the density of states, spin-polarised): 2.1 min on 16 vCPUs (AMD EPYC)."]}}